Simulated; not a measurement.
{"formula": "NaNO2", "space_group": "Imm2", "property": "the optical frequencies, with the atoms that move in each", "method": {"name": "lattice dynamics at Γ, starting from the crystal as relaxed in PBE", "program": "our DFT code", "run_in": "PBE", "as_run": ["Our DFT code calculated the vibrations at Γ by perturbation theory in PBE, for the relaxed crystal."], "in_general": "The harmonic frequencies at the zone centre of the primitive cell are calculated in the ground state's own method and magnetic order, for a metal or an insulator. They leave out the longitudinal shift, anharmonicity and the rest of the zone, so they can't show that a crystal is stable. Against 15 or more crystals' measurements, r²SCAN's and HSE06's highest frequency was typically 2 or 3% off, more if soft. Our DFT code gives the force constants, or VASP the forces on displaced atoms, from which our own scripts take them. The scripts impose the crystal's symmetry and the acoustic sum rule, and find the modes."}, "notes": ["Our DFT code calculated the vibrations at Γ by perturbation theory in PBE, for the relaxed crystal."], "structure": {"cell": {"a": 3.66, "b": 5.475, "c": 5.617}, "sites": [["Na", "2a", 0, 0, 0], ["N", "2a", 0, 0, 0.4622], ["O", "4d", 0, 0.1945, 0.5843]], "relaxed_in": "PBE", "starting_structure": "a measured one from the Crystallography Open Database"}, "values": {"lowest_optical_vibration_at_Γ_in_cm⁻¹": 118, "highest_vibration_at_Γ_without_the_longitudinal_shift_in_cm⁻¹": 1314}, "notes_on_the_results": {"notes": ["Optical vibrations at Γ in cm⁻¹, each with the element that has the largest share of its kinetic energy: 118 (100% O), 132 (65% Na), 150 (50% O), 172 (67% O), 191 (67% Na), 251 (59% N), 809 (82% O), 1195 (64% N), 1314 (53% N). In a polar crystal these are the transverse frequencies.", "Each element's frequency in cm⁻¹, if one of its atoms moved in every primitive cell, all in step, with the other atoms held, as a root mean square over sites and directions: Na 136, N 814 and O 570. That leaves out the forces between an atom and its own copies, the nearest 3.7 Å away, so an atom that moved alone could be far faster. The root mean square of all the frequencies at Γ, with the three acoustic ones as zero, is 577 cm⁻¹."]}, "run_times": {"this_calculation": ["Our DFT code, PBE DFPT Γ-point phonons with their ground state (4 atoms, 256 k-points): 12 s on 4 vCPUs (AMD EPYC)."]}}